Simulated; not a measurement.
{"formula": "CuFeSe2", "space_group": "P-42m", "property": "electric field gradients and quadrupole couplings", "method": {"name": "r²SCAN", "program": "dft", "known_error": "In our tests on 74 crystals, none a known magnet or with a U, 83 quadrupole couplings lay typically 10% from the measured ones, but small ones can be far off, and in four salts with nearly degenerate d orbitals Fe's Mössbauer splittings were mostly 1.6 to 3 times too large."}, "notes": ["The gradients are for atoms at rest. Vzz is the tensor's principal value of largest size. A coupling is the size of eQVzz/h, for the isotope's tabulated quadrupole moment Q (Stone, IAEA, INDC(NDS)-0833, 2021). A site's number counts its element's sites in the structure's order.", "The gradients are those of the magnetic state, whose order, uneven filling of the orbitals or slight distortion can give a site a gradient or an asymmetry that the structure's symmetry forbids. Where it makes a site's atoms differ, the largest is given. An NQR line leaves out the hyperfine field of that order, which would split it.", "The remaining notes are on the crystal's structure and ground state.", "A real form can lie above another if it is made at high pressure or temperature. DFT can also misrank two forms, as r²SCAN puts rutile above anatase, and hcp Co above bcc.", "r²SCAN's large moments can open a gap in a chalcogenide or pnictide of Fe, Co or Ni that is really a metal, as FeSe is, though a real gap may also be over twice as wide.", "r²SCAN can choose the wrong magnetic order, or give one to a crystal that really has none."], "caution": "The crystal's structure or ground state is in some doubt; see the notes after the results.", "structure": {"cell": {"a": 5.53, "c": 5.45}, "sites": [["Cu", "1a", 0, 0, 0], ["Cu", "1c", 0, 0, 0.5], ["Fe", "2e", 0.5, 0, 0], ["Se", "4n", 0.2599, 0.2599, 0.2549]], "relaxed_in": "r²SCAN", "starting_structure": "a measured one from the Crystallography Open Database"}, "values": {"sites": {"Cu1": {"Vzz_1e21_V_per_m2": -0.56, "asymmetry": 0.0, "Vzz_axis": "along c (towards a neighbouring Cu)", "isotope": "63Cu", "quadrupole_coupling_size_MHz": 2.99, "highest_NQR_line_MHz": 1.49}, "Cu2": {"Vzz_1e21_V_per_m2": -0.95, "asymmetry": 0.0, "Vzz_axis": "along c", "isotope": "63Cu", "quadrupole_coupling_size_MHz": 5.03, "highest_NQR_line_MHz": 2.51}, "Fe": {"Vzz_1e21_V_per_m2": 2.33, "asymmetry": 0.19}, "Se": {"Vzz_1e21_V_per_m2": 5.16, "asymmetry": 0.74}}}, "ground_state": {"method": "r²SCAN", "program": "dft", "energy_above_hull_meV_per_atom": 25, "magnetic_order": "antiferromagnetic"}, "notes_on_the_results": {"notes": ["By Löwdin's projections, Cu1's d orbitals hold 9.74 electrons, and dxy + dx²−y² − (dxz + dyz)/2 − dz² is −0.02, with z along the axis of Vzz; Cu2's d orbitals hold 9.76 electrons, and dxy + dx²−y² − (dxz + dyz)/2 − dz² is −0.02, with z along the axis of Vzz. These counts move charge from anions to cations, so they compare only between sites with like neighbours, and to about 0.03 electron. A positive imbalance makes Vzz more positive, but uneven p orbitals, which aren't counted, often outweigh it.", "The remaining notes are on the crystal's structure and ground state.", "The crystal's relaxation began in space group P-42c with 16 atoms in the primitive cell, and ended within 0.03 Å of the higher symmetry of space group P-42m.", "The crystal lies 25 meV per atom above another structure of this formula, one from our own calculations in space group P-42m too but with its atoms arranged differently."]}, "run_times": {"this_property": ["r²SCAN single point with electric field gradients (16 atoms, 128 k-points, spin-polarised): 73 s on 16 vCPUs (AMD EPYC).", "r²SCAN single point (16 atoms, 128 k-points, spin-polarised): 73 s on 16 vCPUs (AMD EPYC).", "Together these used 39 vCPU-minutes."]}}